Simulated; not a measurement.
{"title": "First ligand exchange, on hydroxylated hexagonal La₂O₃(0001), with 10.0 OH per nm²: LaCp₃ binds at O–H and loses Cp as CpH", "sort": "first ligand exchange", "process": "Steps of this sort occur in a precursor's half-cycle of atomic layer deposition. These molecules and this surface are one of many combinations that were calculated for comparison, and need not be a working process.", "equation": "O–H* + LaCp₃ → O–La(C₅H₅)₂* + CpH", "notation": "A star marks what is bound to the surface. Cp is cyclopentadienyl.", "surface": "hydroxylated hexagonal La₂O₃(0001), with 10.0 OH per nm²", "molecules": ["LaCp₃, tris(cyclopentadienyl)lanthanum", "CpH, cyclopentadiene"], "series": [{"series": "on several surfaces: LaCp₃ binds at X–H and loses Cp as CpH", "what_changes": "the surface", "here": "hydroxylated hexagonal La₂O₃(0001), with 10.0 OH per nm²"}, {"series": "on hydroxylated hexagonal La₂O₃(0001), with 10.0 OH per nm²: LaL₃ binds at O–H and loses L as HL", "what_changes": "the ligand L", "here": "Cp"}, {"series": "on hydroxylated hexagonal La₂O₃(0001), with 10.0 OH per nm²: LaCp₃ loses one Cp after another, the first as it arrives from the gas", "what_changes": "the number of ligands already lost", "here": 0}], "method": {"slab": "The slab was cut from the bulk crystal, with 2 layers of five planes, of which the lowest is held. Water was split on it, at places that were sought with the learned potential PET-MAD and ranked in r²SCAN+rVV10. Its top layer is an oxyhydroxide, with one OH in twelve buried. Its back is bare and relaxed. The cell has r²SCAN+rVV10's own lattice constants. The ending has many forms. This is the lowest that a search found in this cell, and an adsorbate may bring about a lower one. For this record DFT relaxed all but the 45 held atoms of the slab's 108 (La₃₆H₁₂O₆₀), in a periodic cell of 11.79 by 11.79 Å at 120° (1.20 nm²) that is 30 Å high.", "dft": "Plane-wave PAW DFT in our DFT code, with a cutoff of 540 eV (around which the plane waves fade out), the Γ point alone, Gaussian smearing of 0.01 eV and a dipole correction. Each gas is one molecule in a box, at the same cutoff. Structures were converged on r²SCAN+rVV10's own forces, to 0.03 eV/Å unless a doubt says otherwise, by our optimiser, in which a learned potential only chooses the next point. Each energy is then a single point with a search for lower electronic states, magnetic ones included. The values in HSE06-D3(BJ), rev-vdW-DF2, RPBE and ωB97M-V are such single points on r²SCAN+rVV10's structures, and not those methods' own minima or saddles. RPBE has no dispersion term, so can put a state that dispersion binds, as it does a large adsorbed molecule, far too high.", "search": "Paths were searched with the potential PET-MAD (PET-MAD-S 1.6, learned from r²SCAN without spin), with D3(BJ) added. From 32 choices of reacting atoms it relaxed 224 poses with the bonds half made, tried to climb from 33 of them to saddles, and drove the bonds from 20 other starts, and found 44 paths, repeats included. The choices were of these sorts: at an OH bonded to two La, with that group's own hydrogen; at an OH bonded to three La, with that group's own hydrogen; at an OH bonded to three La, with the proton of a neighbour, an OH bonded to two La; at an OH bonded to two La, with the proton of a neighbour, an OH bonded to three La; at an OH bonded to three La, with that group's own hydrogen, from a start that also touches an OH bonded to three La. A second learned potential made 192 further searches for saddles and relaxed 200 poses of the adsorbed gas. The path that is given began as the second potential's proposal. 10 of the lowest paths were then tried in DFT. The record gives one that runs downhill from the gas if there is one, and otherwise the lowest, preferring those without side reactions. Each saddle has a negative curvature in DFT, and was followed down on both sides. A lower path, or another reaction altogether, may exist. Any barrier between the gas and the path's start wasn't searched for in DFT.", "zero_point_terms": "They are harmonic, from the vibrations of 20 atoms at and around the reacting bonds, with all the others held. Each is for r²SCAN+rVV10's own states, and needn't suit a method whose value is between others. None is given for a value whose free molecule isn't wholly among those atoms.", "warnings": "The optimiser's points go through the program's interface for dynamics, which can warn of a trajectory's energy whenever the search jumps to an unrelated structure. A real change of electronic state at a given structure shows against its single point, and is then listed as a doubt."}, "known_errors": ["This sort of step missed our check against measurements. Against 4 measured apparent activation energies, of silanes with silica's OH and of water with Al–CH₃, with zero-point terms added, r²SCAN+rVV10 was off by 0.27 eV on average (31% of their mean size), and too low in 2. On the same structures the error was 0.26 eV (30%) in HSE06-D3(BJ), 0.28 eV (33%) in rev-vdW-DF2, 0.48 eV (56%) in RPBE. Of 5 differences over 0.3 eV between those cases, r²SCAN+rVV10 had the right sign in 3, and was off by 0.45 eV (55%) on average. One reference was measured in supercritical CO₂, and one is our slope through two measured rates. No barrier of a metal precursor, or on a nitride, was checked. As a rough test of energies, one molecule's ligand exchanges in r²SCAN+rVV10 released this share of a whole cycle's measured heat, which includes the film's condensation: 72% for Al₂O₃.", "In 97 random steps of this kind, searched with one potential, a second search with twice the tries found a path more than 0.1 eV lower, or one with no barrier, in 16, where barriers averaged 0.9 eV. Three slower ones hadn't ended, and neither search can find a mechanism that wasn't among its routes.", "On our structures, mostly of non-metals, VASP's single points repeated 133 of r²SCAN+rVV10's barriers to 0.008 eV on average (1% of their mean size), and 159 reaction energies to 0.012 eV (1%). A finer k-mesh moved such values by under 0.01 eV on average (under 1%), and by 0.17 eV at most.", "Energies are electronic ones, extrapolated to no smearing, with no zero-point, thermal or entropy terms and no spin–orbit coupling. They hold for this slab and coverage, and the slab's size wasn't varied for this case."], "doubts": ["Some of these results are doubtful; see the notes after them."], "reacting_bonds": {"site_and_mechanism": "at an OH bonded to two La, with the proton of a neighbour, an OH bonded to three La", "bonds_to_form": ["H108–C120", "La109–O101"], "bonds_to_break": ["O87–H108"], "bonds_free_to_break_or_stay": ["La109–C120", "La109–C121", "La109–C122", "La109–C123", "La109–C124"]}, "outcome": "One saddle was found on the path. The path's largest rise is from the adsorbed complex to the products apart.", "values": [{"quantity": "barrier", "definition": "The energy of the saddle less that of the adsorbed complex. The path itself starts 0.09 eV above the latter, and no barrier between those two was calculated.", "eV": {"r²SCAN+rVV10": 0.69, "HSE06-D3(BJ)": 0.68, "rev-vdW-DF2": 0.62, "RPBE": 0.82, "ωB97M-V": 0.96}, "agreement": "The slab's 4 methods with dispersion span 0.34 eV, or 49% of r²SCAN+rVV10's value.", "zero_point_term_to_add_eV": {"r²SCAN+rVV10": -0.11}}, {"quantity": "saddle's energy from the gas", "definition": "The energy of the saddle less that of the reactants apart. It's negative where the saddle lies below the gas's level.", "eV": {"r²SCAN+rVV10": -1.39, "HSE06-D3(BJ)": -1.71, "rev-vdW-DF2": -1.13, "RPBE": 0.89, "ωB97M-V": -1.21}, "agreement": "The slab's 4 methods with dispersion agree on the sign, and span 0.58 eV, or 42% of r²SCAN+rVV10's value. RPBE, without dispersion, has the opposite sign to r²SCAN+rVV10."}, {"quantity": "reverse barrier", "definition": "The energy of the saddle less that of the path's end.", "eV": {"r²SCAN+rVV10": 0.17, "HSE06-D3(BJ)": 0.2, "rev-vdW-DF2": 0.2, "RPBE": 0.4, "ωB97M-V": 0.36}, "agreement": "The slab's 4 methods with dispersion span 0.19 eV, or 112% of r²SCAN+rVV10's value.", "zero_point_term_to_add_eV": {"r²SCAN+rVV10": -0.12}}, {"quantity": "largest rise", "definition": "Each method's own largest rise from one state to a later one, between the reactants and the products, among the states that it calculated. In r²SCAN+rVV10 it's from the adsorbed complex to the products apart.", "eV": {"r²SCAN+rVV10": 1.19, "HSE06-D3(BJ)": 1.21, "rev-vdW-DF2": 0.95, "RPBE": 0.89, "ωB97M-V": 1.31}, "agreement": "The slab's 4 methods with dispersion span 0.36 eV, or 30% of r²SCAN+rVV10's value.", "zero_point_term_to_add_eV": {"r²SCAN+rVV10": -0.01}}, {"quantity": "adsorption energy", "definition": "The energy of the adsorbed complex less that of the reactants apart. It's negative where the gas binds. The value includes a change of the surface's own, in which La75–O91 parted. Only places near the reacting sites were searched.", "eV": {"r²SCAN+rVV10": -2.08, "HSE06-D3(BJ)": -2.4, "rev-vdW-DF2": -1.76, "RPBE": 0.07, "ωB97M-V": -2.17}, "agreement": "The slab's 4 methods with dispersion agree on the sign, and span 0.64 eV, or 31% of r²SCAN+rVV10's value. RPBE, without dispersion, has the opposite sign to r²SCAN+rVV10."}, {"quantity": "reaction energy", "definition": "The energy of the products apart less that of the reactants apart. It's negative where the step releases energy. The surface after was relaxed from this path's end, and may not be in its lowest form.", "eV": {"r²SCAN+rVV10": -0.89, "HSE06-D3(BJ)": -1.18, "rev-vdW-DF2": -0.8, "RPBE": 0.03, "ωB97M-V": -0.86}, "agreement": "The slab's 4 methods with dispersion agree on the sign, and span 0.38 eV, or 43% of r²SCAN+rVV10's value."}, {"quantity": "reaction energy to the lowest product found", "definition": "The same equation's energy, to the lowest product of a separate search over sites and conformers, which a learned potential proposed and DFT relaxed. No path to that product was calculated. This case's series take this value. Its route or site, before it relaxed: at an OH bonded to three La, with that group's own hydrogen, from a start that also touches an OH bonded to three La. In it O87 is bonded to La109, La78, La79 and La75; O91 is bonded to H94, La109, La76, La75 and La79.", "eV": {"r²SCAN+rVV10": -1.17, "HSE06-D3(BJ)": -1.44, "rev-vdW-DF2": -1.04, "RPBE": 0.04, "ωB97M-V": -1.22}, "agreement": "The slab's 4 methods with dispersion agree on the sign, and span 0.40 eV, or 34% of r²SCAN+rVV10's value. RPBE, without dispersion, has the opposite sign to r²SCAN+rVV10."}, {"quantity": "reaction energy before anything leaves", "definition": "The energy of the path's end less that of the reactants apart.", "eV": {"r²SCAN+rVV10": -1.56, "HSE06-D3(BJ)": -1.92, "rev-vdW-DF2": -1.33, "RPBE": 0.49, "ωB97M-V": -1.57}, "agreement": "The slab's 4 methods with dispersion agree on the sign, and span 0.59 eV, or 38% of r²SCAN+rVV10's value. RPBE, without dispersion, has the opposite sign to r²SCAN+rVV10."}, {"quantity": "desorption energy of what leaves", "definition": "The energy of the products apart less that of the path's end. It includes the surface's relaxation afterwards, and no barrier to it was searched for.", "eV": {"r²SCAN+rVV10": 0.67, "HSE06-D3(BJ)": 0.74, "rev-vdW-DF2": 0.53, "RPBE": -0.46, "ωB97M-V": 0.71}, "agreement": "The slab's 4 methods with dispersion agree on the sign, and span 0.21 eV, or 31% of r²SCAN+rVV10's value. RPBE, without dispersion, has the opposite sign to r²SCAN+rVV10.", "zero_point_term_to_add_eV": {"r²SCAN+rVV10": -0.03}}], "rate_constants": {"about": "log₁₀ of rates in s⁻¹ over one saddle at one site, by harmonic transition-state theory. Each takes its method's energies, and r²SCAN+rVV10's quantum vibrations of the atoms that the zero-point terms cover, with those under 50 cm⁻¹ raised to that. The spread is that of the methods with dispersion. It isn't the whole error, since tunnelling, other paths, anharmonic motion and the other atoms' entropy are left out. None is given where a barrier is too low for the theory, or from a molecule that the method binds by under 3kT. They haven't been checked against measurements, and aren't rates of growth or etching.", "tables": [{"of": "From the adsorbed complex over the saddle. The molecule can desorb instead, so this doesn't rank gases by how readily they react. The products lie above this saddle, so the whole step can be far slower.", "rates": [{"celsius": 100, "log10_per_second": {"r²SCAN+rVV10": 4.5, "HSE06-D3(BJ)": 4.7, "rev-vdW-DF2": 5.5, "RPBE": null, "ωB97M-V": 0.9}, "spread_in_decades": 4.6}, {"celsius": 200, "log10_per_second": {"r²SCAN+rVV10": 6.2, "HSE06-D3(BJ)": 6.3, "rev-vdW-DF2": 6.9, "RPBE": null, "ωB97M-V": 3.3}, "spread_in_decades": 3.6}, {"celsius": 300, "log10_per_second": {"r²SCAN+rVV10": 7.2, "HSE06-D3(BJ)": 7.3, "rev-vdW-DF2": 7.8, "RPBE": null, "ωB97M-V": 4.9}, "spread_in_decades": 2.9}, {"celsius": 400, "log10_per_second": {"r²SCAN+rVV10": 8.0, "HSE06-D3(BJ)": 8.1, "rev-vdW-DF2": 8.5, "RPBE": null, "ωB97M-V": 6.0}, "spread_in_decades": 2.5}]}, {"of": "Backwards from the path's end over the saddle. The molecule can desorb instead, so this doesn't rank gases by how readily they react.", "rates": [{"celsius": 100, "log10_per_second": {"r²SCAN+rVV10": 11.5, "HSE06-D3(BJ)": 11.1, "rev-vdW-DF2": 11.1, "RPBE": null, "ωB97M-V": 9.0}, "spread_in_decades": 2.5}, {"celsius": 200, "log10_per_second": {"r²SCAN+rVV10": 11.7, "HSE06-D3(BJ)": 11.3, "rev-vdW-DF2": 11.4, "RPBE": null, "ωB97M-V": 9.7}, "spread_in_decades": 2.0}, {"celsius": 300, "log10_per_second": {"r²SCAN+rVV10": 11.8, "HSE06-D3(BJ)": 11.5, "rev-vdW-DF2": 11.5, "RPBE": null, "ωB97M-V": 10.1}, "spread_in_decades": 1.7}, {"celsius": 400, "log10_per_second": {"r²SCAN+rVV10": 11.9, "HSE06-D3(BJ)": 11.6, "rev-vdW-DF2": 11.7, "RPBE": null, "ωB97M-V": 10.5}, "spread_in_decades": 1.4}]}]}, "states": {"about": "All of these are r²SCAN+rVV10's, unless a key names another method. An atom's number is its place in the cell, and a bonded neighbour is any atom within about 1.3 times the sum of the covalent radii, which at a saddle can be a mere contact. Energies count from the surface before the step, with any arriving gas far away. An imaginary wavenumber is from DFT's curvature along a direction that the optimiser's model gave, so its size is a lower limit. Stiff vibrations are the harmonic ones above 1300 cm⁻¹, of the atoms around the reacting bonds alone. A slab's gap and edges are those of the whole thin slab at its k-points, surface states and underside included, so they aren't the material's own. Where a molecule has no bound empty level, its LUMO is a state of its box. The dipole is the whole cell's, and is positive where its positive end is on top.", "in_order": [{"state": "the surface before the step", "is": "a minimum", "lengths_Å": {"O87–H108": 0.96}, "stiff_vibrations_per_cm": [3016, 3822, 3828], "bonded_neighbours_Å": {"O87": "H108 0.96, La78 2.47, La79 2.52, La75 2.63", "O101": "H104 0.96, La80 2.48, La78 2.50", "H108": "O87 0.96"}, "bader_charges_e": {"O87": -1.29, "O101": -1.28, "H108": 0.53}, "gap_eV": {"r²SCAN+rVV10": 3.76, "HSE06-D3(BJ)": 4.39}, "band_edges_from_the_vacuum_eV": {"r²SCAN+rVV10": {"highest_filled": -4.61, "lowest_empty": -0.85}, "HSE06-D3(BJ)": {"highest_filled": -5.22, "lowest_empty": -0.83}}, "dipole_e_Å": 0.69}, {"state": "the arriving gas", "is": "a molecule of LaC₁₅H₁₅", "lengths_Å": {"La109–C120": 2.82, "La109–C121": 2.83, "La109–C122": 2.85, "La109–C123": 2.83, "La109–C124": 2.82}, "bonded_neighbours_Å": {"La109": "15 C at 2.82 to 2.85", "C120": "H125 1.08, C124 1.41, C121 1.42, La109 2.82", "C121": "H126 1.08, C122 1.41, C120 1.42, La109 2.83", "C122": "H127 1.08, C121 1.41, C123 1.41, La109 2.85", "C123": "H128 1.08, C122 1.41, C124 1.42, La109 2.83", "C124": "H129 1.08, C120 1.41, C123 1.42, La109 2.82"}, "bader_charges_e": {"La109": 1.85, "C120": -0.14, "C121": -0.16, "C122": -0.12, "C123": -0.16, "C124": -0.14}, "homo_lumo_gap_eV": {"r²SCAN+rVV10": 3.19, "HSE06-D3(BJ)": 3.77}}, {"state": "the adsorbed complex", "is": "a minimum off the path, the lowest that was found with the gas whole, which may lie at another site", "energy_eV": -2.08, "lengths_Å": {"La109–C120": 2.96, "La109–C121": 2.99, "La109–C122": 2.93, "La109–C123": 2.87, "La109–C124": 2.89, "La109–O91": 2.42, "La109–H94": 2.77}, "bonded_neighbours_Å": {"O91": "H94 0.97, La109 2.42, La79 2.58, La76 2.62", "H94": "O91 0.97", "La109": "O91 2.42, 15 C at 2.84 to 2.99", "C120": "H125 1.08, C124 1.41, C121 1.42, La109 2.96", "C121": "H126 1.08, C122 1.41, C120 1.42, La109 2.99", "C122": "H127 1.08, C121 1.41, C123 1.41, La109 2.93", "C123": "H128 1.08, C124 1.41, C122 1.41, La109 2.87", "C124": "H129 1.08, C123 1.41, C120 1.41, La109 2.89"}, "bader_charges_e": {"O91": -1.31, "H94": 0.56, "La109": 1.91, "C120": -0.16, "C121": -0.15, "C122": -0.14, "C123": -0.13, "C124": -0.13, "sum over the atoms from the gas": -0.09}, "gap_eV": {"r²SCAN+rVV10": 3.82, "HSE06-D3(BJ)": 4.44}, "dipole_e_Å": 0.07, "other_bonds_since_the_reactants": "O91–La109 formed, and La75–O91 parted"}, {"state": "the path's start", "is": "a minimum", "energy_eV": -1.99, "lengths_Å": {"H108–C120": 1.99, "La109–O101": 2.57, "O87–H108": 0.98, "La109–C120": 4.62, "La109–C121": 4.63, "La109–C122": 3.72, "La109–C123": 2.99, "La109–C124": 3.69}, "other_bonds_since_the_reactants": "O88–La109 and O93–La109 formed, and La80–O88 parted"}, {"state": "the saddle", "is": "a saddle", "energy_eV": -1.39, "lengths_Å": {"H108–C120": 1.29, "La109–O101": 2.54, "O87–H108": 1.38, "La109–C120": 4.64, "La109–C121": 4.76, "La109–C122": 3.95, "La109–C123": 3.17, "La109–C124": 3.7}, "angles_deg": {"O87–H108–C120": 172, "La109–C120–H108": 83, "C120–La109–O101": 49, "C121–La109–O101": 47, "C122–La109–O101": 58, "C123–La109–O101": 71, "C124–La109–O101": 64}, "imaginary_wavenumber_per_cm": 778, "bonded_neighbours_Å": {"O87": "La78 2.35, La75 2.41, La79 2.45", "O101": "H104 0.97, La80 2.50, La109 2.54, La78 2.63", "H108": "C120 1.29", "La109": "O88 2.43, O93 2.47, O101 2.54, 11 C at 2.86 to 3.17", "C120": "H125 1.09, H108 1.29, C124 1.45, C121 1.47", "C121": "H126 1.08, C122 1.37, C120 1.47", "C122": "H127 1.08, C121 1.37, C123 1.44", "C123": "H128 1.08, C124 1.37, C122 1.44, La109 3.17", "C124": "H129 1.08, C123 1.37, C120 1.45"}, "bader_charges_e": {"O87": -1.31, "O101": -1.31, "H108": 0.37, "La109": 2.04, "C120": -0.18, "C121": -0.1, "C122": -0.07, "C123": -0.12, "C124": -0.07}, "gap_eV": {"r²SCAN+rVV10": 3.53, "HSE06-D3(BJ)": 4.22}, "dipole_e_Å": -0.23, "other_bonds_since_the_reactants": "O88–La109 and O93–La109 formed, and La80–O88 parted"}, {"state": "the path's end", "is": "a minimum", "energy_eV": -1.56, "lengths_Å": {"H108–C120": 1.11, "La109–O101": 2.53, "O87–H108": 1.98, "La109–C120": 4.59, "La109–C121": 4.78, "La109–C122": 4.11, "La109–C123": 3.33, "La109–C124": 3.66}, "bonded_neighbours_Å": {"O87": "La78 2.30, La75 2.34, La79 2.38", "O101": "H104 0.97, La109 2.53, La80 2.54, La78 2.66", "H108": "C120 1.11", "La109": "O88 2.40, O93 2.46, O101 2.53, 10 C at 2.86 to 3.02", "C120": "H125 1.10, H108 1.11, C124 1.49, C121 1.49", "C121": "H126 1.08, C122 1.35, C120 1.49", "C122": "H127 1.08, C121 1.35, C123 1.46", "C123": "H128 1.08, C124 1.35, C122 1.46", "C124": "H129 1.08, C123 1.35, C120 1.49"}, "bader_charges_e": {"O87": -1.34, "O101": -1.3, "H108": 0.15, "La109": 2.04, "C120": -0.06, "C121": -0.08, "C122": -0.04, "C123": -0.08, "C124": -0.07}, "gap_eV": {"r²SCAN+rVV10": 3.09, "HSE06-D3(BJ)": 3.88}, "dipole_e_Å": 0.04, "other_bonds_since_the_reactants": "O88–La109 and O93–La109 formed, and La80–O88 parted"}, {"state": "the surface after the step", "is": "a minimum", "lengths_Å": {"La109–O101": 2.49}, "stiff_vibrations_per_cm": [2963, 3796], "bonded_neighbours_Å": {"O87": "La78 2.29, La75 2.34, La79 2.37", "O101": "H104 0.96, La109 2.49, La80 2.57, La78 2.62", "La109": "O88 2.39, O93 2.46, O101 2.49, 10 C at 2.84 to 3.04"}, "bader_charges_e": {"O87": -1.35, "O101": -1.31, "La109": 2.04}, "gap_eV": {"r²SCAN+rVV10": 3.65, "HSE06-D3(BJ)": 4.22}, "band_edges_from_the_vacuum_eV": {"r²SCAN+rVV10": {"highest_filled": -5.34, "lowest_empty": -1.69}, "HSE06-D3(BJ)": {"highest_filled": -5.73, "lowest_empty": -1.5}}, "dipole_e_Å": -0.04, "other_bonds_since_the_reactants": "O88–La109 and O93–La109 formed, and La80–O88 parted"}, {"state": "the leaving gas", "is": "a molecule of C₅H₆", "lengths_Å": {"H108–C120": 1.1}, "bonded_neighbours_Å": {"H108": "C120 1.10", "C120": "H125 1.10, H108 1.10, C124 1.50, C121 1.50", "C121": "H126 1.08, C122 1.35, C120 1.50", "C122": "H127 1.08, C121 1.35, C123 1.46", "C123": "H128 1.08, C124 1.35, C122 1.46", "C124": "H129 1.08, C123 1.35, C120 1.50"}, "bader_charges_e": {"H108": 0.03, "C120": 0.02, "C121": -0.05, "C122": -0.04, "C123": -0.04, "C124": -0.05}, "homo_lumo_gap_eV": {"r²SCAN+rVV10": 4.15, "HSE06-D3(BJ)": 5.0}}]}, "structures": {"about": "Positions in Å of the reacting groups and the atoms that hold them, with the vacuum along +z. The slab is periodic in its plane, so two bonded atoms may be printed a cell apart. The minima and saddles are r²SCAN+rVV10's.", "the path's start": "La75 2.04 1.45 15.83; La78 5.89 0.72 15.86; La79 3.75 4.63 15.76; La80 3.63 -2.10 15.78; O87 4.26 2.34 16.65; O88 6.78 -3.40 17.66; O93 7.22 -0.50 17.56; O101 4.49 -0.65 17.58; H104 3.91 -0.17 18.19; H108 4.20 2.27 17.63; La109 5.99 -1.72 19.37; C110 4.97 -3.80 21.25; C111 5.11 -4.44 20.01; C112 4.14 -3.91 19.13; C113 3.41 -2.93 19.84; C114 3.93 -2.86 21.15; H115 5.56 -4.00 22.13; H116 5.84 -5.21 19.77; H117 3.98 -4.19 18.10; H118 2.61 -2.31 19.45; H119 3.57 -2.21 21.94; C120 3.92 2.40 19.59; C121 2.76 1.58 19.57; C122 3.06 0.39 20.25; C123 4.41 0.45 20.67; C124 4.94 1.70 20.25; H125 4.00 3.43 19.27; H126 1.76 1.85 19.23; H127 2.36 -0.39 20.50; H128 4.88 -0.21 21.38; H129 5.93 2.08 20.48; C130 7.39 -1.69 21.86; C131 8.15 -2.58 21.08; C132 8.85 -1.82 20.12; C133 8.53 -0.46 20.31; C134 7.62 -0.38 21.39; H135 6.76 -1.95 22.70; H136 8.20 -3.66 21.21; H137 9.57 -2.21 19.41; H138 8.96 0.38 19.78; H139 7.21 0.53 21.80", "the saddle": "La75 2.04 1.41 15.80; La78 5.80 0.78 15.93; La79 3.74 4.53 15.84; La80 3.63 -2.11 15.77; O87 4.13 2.26 16.66; O88 6.80 -3.39 17.67; O93 7.22 -0.49 17.56; O101 4.51 -0.72 17.65; H104 3.86 -0.24 18.18; H108 4.09 2.24 18.04; La109 6.09 -1.77 19.34; C110 5.06 -3.73 21.33; C111 5.14 -4.41 20.10; C112 4.15 -3.87 19.24; C113 3.48 -2.85 19.94; C114 4.05 -2.76 21.23; H115 5.67 -3.92 22.20; H116 5.82 -5.21 19.86; H117 3.96 -4.19 18.23; H118 2.68 -2.22 19.57; H119 3.74 -2.09 22.02; C120 3.95 2.35 19.32; C121 2.73 1.60 19.67; C122 3.08 0.54 20.46; C123 4.50 0.60 20.71; C124 5.01 1.69 20.06; H125 3.93 3.44 19.35; H126 1.73 1.82 19.34; H127 2.41 -0.22 20.85; H128 5.04 -0.06 21.39; H129 6.04 2.03 20.10; C130 7.46 -1.56 21.85; C131 8.22 -2.53 21.16; C132 8.97 -1.86 20.17; C133 8.68 -0.48 20.25; C134 7.74 -0.30 21.28; H135 6.80 -1.75 22.68; H136 8.24 -3.59 21.37; H137 9.72 -2.32 19.54; H138 9.15 0.31 19.67; H139 7.35 0.65 21.62", "the path's end": "La75 2.03 1.39 15.76; La78 5.75 0.82 15.95; La79 3.73 4.50 15.83; La80 3.64 -2.11 15.76; O87 4.06 2.26 16.54; O88 6.82 -3.40 17.71; O93 7.20 -0.48 17.59; O101 4.51 -0.73 17.71; H104 3.77 -0.32 18.17; H108 4.09 2.22 18.51; La109 6.10 -1.81 19.35; C110 5.07 -3.83 21.31; C111 5.12 -4.46 20.05; C112 4.13 -3.87 19.23; C113 3.48 -2.87 19.98; C114 4.07 -2.84 21.27; H115 5.69 -4.06 22.16; H116 5.80 -5.25 19.77; H117 3.92 -4.14 18.20; H118 2.68 -2.22 19.64; H119 3.77 -2.21 22.09; C120 3.90 2.22 19.61; C121 2.67 1.46 19.97; C122 3.00 0.45 20.81; C123 4.43 0.50 21.07; C124 4.97 1.52 20.38; H125 3.84 3.28 19.90; H126 1.68 1.69 19.60; H127 2.31 -0.27 21.24; H128 4.95 -0.16 21.75; H129 6.01 1.83 20.38; C130 7.49 -1.70 21.88; C131 8.25 -2.62 21.14; C132 8.98 -1.89 20.17; C133 8.67 -0.53 20.32; C134 7.74 -0.40 21.37; H135 6.84 -1.93 22.71; H136 8.29 -3.69 21.30; H137 9.72 -2.31 19.50; H138 9.11 0.30 19.76; H139 7.34 0.52 21.76"}, "notes_on_the_results": {"doubts": ["One of the potential's lowest adsorbed complexes reacted as DFT relaxed it, by this step or another, so there may be a way with no barrier, or a deeper well before the saddle.", "The path starts where La109–C120, La109–C121 and La109–C124 parted already. No path up to there was converged, so a higher saddle may come first."]}, "run_times": ["search for the step's paths with the learned potential PET-MAD and D3(BJ) (139 atoms): 8,473 s on 16 vCPUs (AMD EPYC).", "first guesses at the step's saddles with the learned potential PET-MAD and D3(BJ) (139 atoms): 563 s on 16 vCPUs (AMD EPYC).", "searches for saddles and their ends with a learned potential, and not DFT, 3 runs (139 atoms): 47 to 167 s each on one shared H100.", "turning groups about their bonds, with no energies: 4 s on 4 vCPUs (AMD EPYC).", "relaxations with a learned potential, and not DFT, 2 runs (128 to 139 atoms): 45 to 72 s each on one shared H100.", "checks of the proposed structures with the learned potential PET-MAD and D3(BJ), 2 runs (139 atoms): 72 to 448 s each on 8 vCPUs (Intel Xeon).", "r²SCAN+rVV10 relaxation in our DFT code, with the learned potential PET-MAD choosing the steps, 11 runs (108 to 139 atoms): 58 to 444 s each on 16 vCPUs (AMD EPYC, Intel Xeon).", "r²SCAN+rVV10 single point in our DFT code, with a search for lower electronic states, 14 runs (108 to 139 atoms): 65 to 391 s each on 16 vCPUs (AMD EPYC, AMD EPYC 9755, Intel Xeon).", "r²SCAN+rVV10 relaxation of a molecule in our DFT code, with the learned potential PET-MAD choosing the steps (31 atoms): 44 s on 16 vCPUs (AMD EPYC).", "r²SCAN+rVV10 single point of a molecule in our DFT code, with a search for lower electronic states (31 atoms): 30 s on 16 vCPUs (AMD EPYC).", "r²SCAN+rVV10 search for saddles and their ends in our DFT code, with the learned potential PET-MAD choosing the steps, 3 runs (139 atoms): 1,308 to 2,065 s each on 16 vCPUs (AMD EPYC).", "search for the lowest product with the learned potential PET-MAD and D3(BJ) (139 atoms): 952 s on 16 vCPUs (AMD EPYC).", "r²SCAN+rVV10 relaxation of a molecule in our DFT code, with the learned potential PET-MAD choosing the steps, 2 runs (11 atoms): 38 to 42 s each on 8 vCPUs (AMD EPYC).", "r²SCAN+rVV10 single point of a molecule in our DFT code, with a search for lower electronic states, 2 runs (11 atoms): 43 to 53 s each on 8 vCPUs (AMD EPYC).", "rev-vdW-DF2 single point in our DFT code, with a search for lower electronic states, 2 runs (108 to 128 atoms): 65 to 115 s each on 16 vCPUs (AMD EPYC, AMD EPYC 9755).", "RPBE single point in our DFT code, with a search for lower electronic states, 2 runs (108 to 128 atoms): 52 to 53 s each on 16 vCPUs (AMD EPYC).", "HSE06-D3(BJ) single point in our DFT code, with a search for lower electronic states (128 atoms): 20 s on one H100.", "ωB97M-V single point in our DFT code, with a search for lower electronic states (128 atoms): 43 s on one H100.", "rev-vdW-DF2 single point of a molecule in our DFT code, with a search for lower electronic states (31 atoms): 38 s on 16 vCPUs (AMD EPYC).", "RPBE single point of a molecule in our DFT code, with a search for lower electronic states (31 atoms): 26 s on 16 vCPUs (AMD EPYC).", "HSE06-D3(BJ) single point of a molecule in our DFT code, with a search for lower electronic states (31 atoms): 10 s on one H200.", "ωB97M-V single point of a molecule in our DFT code, with a search for lower electronic states (31 atoms): 25 s on one H200.", "rev-vdW-DF2 single point of a molecule in our DFT code, with a search for lower electronic states (11 atoms): 23 s on 8 vCPUs (AMD EPYC 9755).", "RPBE single point of a molecule in our DFT code, with a search for lower electronic states (11 atoms): 12 s on 8 vCPUs (AMD EPYC 9755).", "HSE06-D3(BJ) single point of a molecule in our DFT code, with a search for lower electronic states (11 atoms): 32 s on 8 vCPUs (AMD EPYC 9755).", "ωB97M-V single point of a molecule in our DFT code, with a search for lower electronic states (11 atoms): 115 s on 8 vCPUs (AMD EPYC 9755).", "HSE06-D3(BJ) single point in our DFT code, with a search for lower electronic states (108 atoms): 20 s on one H200.", "ωB97M-V single point in our DFT code, with a search for lower electronic states (108 atoms): 35 s on one H200.", "rev-vdW-DF2 single points on 4 structures in our DFT code, with a search for lower electronic states (139 atoms): 589 s on 16 vCPUs (Intel Xeon).", "RPBE single points on 4 structures in our DFT code, with a search for lower electronic states (139 atoms): 218 s on 16 vCPUs (AMD EPYC).", "HSE06-D3(BJ) single points on 4 structures in our DFT code, with a search for lower electronic states (139 atoms): 64 s on one H100.", "ωB97M-V single points on 4 structures in our DFT code, with a search for lower electronic states (139 atoms): 197 s on one H100.", "r²SCAN+rVV10 force constants by finite differences in our DFT code, 6 runs (31 to 139 atoms): 354 to 2,020 s each on 16 vCPUs (AMD EPYC, Intel Xeon, Intel Xeon 6975P-C).", "r²SCAN+rVV10 force constants by finite differences in our DFT code (11 atoms): 338 s on 8 vCPUs (AMD EPYC 9755)."]}